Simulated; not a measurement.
{"formula": "Mn3Co", "space_group": "P4/mmm", "property": "plasma frequency and Fermi velocity", "method": {"name": "r²SCAN", "program": "The DFT code and BoltzTraP2 26.3.1", "known_error": "In our tests on 28 metals, its plasma frequencies missed the measured ones by 13% in the median and were mostly too high, most of all in the magnets Fe and FeSn, at 1.7 and 2.6 times the measured."}, "notes": ["BoltzTraP2 interpolated the bands from 360 irreducible k-points. The sums over the Fermi surface are at 300 K, without spin–orbit coupling. The plasma frequency is Drude's, unscreened. All electrons are taken to have one mean free path λ, which isn't calculated. Correlations that make electrons heavier are left out.", "These are the figures of the magnetic order that is given, and can change much with that order.", "The remaining notes are on the crystal's structure and ground state.", "r²SCAN puts the magnetic metals Cr, Fe and Co too low in energy beside many of their compounds, so one that has been made can seem unstable, most of all where that element is among its competing phases.", "r²SCAN can give a metal moments that are too large, or that the real one lacks, and can choose the wrong order.", "r²SCAN's large moments on Mn made several metals' volumes over 5% too large in our tests."], "caution": "The crystal's structure or ground state is in some doubt; see the notes after the results.", "values": {"plasma_frequency_eV": 3.67, "rms_fermi_velocity_1e5_m_per_s": 3.18, "resistivity_times_mean_free_path_1e-16_ohm_m2": 12.4, "lowest_plasma_frequency_eV": 3.55, "highest_plasma_frequency_eV": 3.73, "resistivity_times_mean_free_path_along_best_axis_1e-16_ohm_m2": 12.3, "resistivity_times_mean_free_path_along_worst_axis_1e-16_ohm_m2": 12.8, "spin_polarisation_of_current_percent": 28}, "structure": {"cell": {"a": 4.049, "c": 3.153}, "sites": [["Mn", "1a", 0, 0, 0], ["Mn", "2e", 0, 0.5, 0.5], ["Co", "1c", 0.5, 0.5, 0]], "relaxed_in": "r²SCAN", "starting_structure": "a calculated one from the Open Quantum Materials Database"}, "ground_state": {"method": "r²SCAN", "program": "dft", "energy_above_hull_meV_per_atom": 73, "magnetic_order": "ferrimagnetic"}, "notes_on_the_results": {"notes": ["The plasma frequency is 3.73 eV in the ab plane and 3.55 along c, with a root mean square of 3.67.", "The resistivity times λ is 12.3 × 10⁻¹⁶ Ω m² in the ab plane and 12.8 along c, with a harmonic mean of 12.4.", "The mean plasma frequency is 2.94 eV for the majority spin and 2.21 eV for the minority spin, which add in squares. In these sums the two spins have 0.36 and 0.30 states per eV and atom, with root-mean-square velocities of 3.45 and 2.81 × 10⁵ m/s. With one relaxation time, the current's spin polarisation is 28%, in favour of the majority spin.", "The remaining notes are on the crystal's structure and ground state.", "The crystal's relaxation moved far from the starting structure.", "The crystal's relaxation began in space group Pm-3m with 4 atoms in the primitive cell, and didn't keep that symmetry.", "Another structure of this formula, one from the Materials Project in space group Cmcm, lies 9 meV per atom below the crystal.", "A non-collinear magnetic order, of which none was calculated, is likely to be lower."]}, "run_times": {"this_property": ["r²SCAN single point with band energies, 3 runs (4 atoms, 4,056 k-points, spin-polarised): from 7 s (bands at 140 k-points) to 16 s (bands at 360 k-points) on 16 vCPUs, summing to 31 s.", "BoltzTraP2, band interpolation and Boltzmann transport, 2 runs (4 atoms, 10 bands): 7 s (140 irreducible k-points) and 7 s (360 irreducible k-points) on 4 vCPUs (AMD EPYC).", "Together these used 9.2 vCPU-minutes."]}}